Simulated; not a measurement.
{"formula": "Cu6OF11", "space_group": "P1", "property": "relaxed structure and formation energy", "method": {"name": "r²SCAN", "program": "dft", "known_error": "On oxides and halides in our tests, it missed measured formation enthalpies by 0.07 eV per atom and volumes by 1% on average. Its competing phases and elements may have used any of our builds. Put on one zero, their energies agreed within 0.13 meV per atom in nine of ten, but about one magnetic run in fifty ended in another state."}, "notes": ["The hull is built from a list of measured and predicted phases of these elements, in the same method. Most of those were relaxed by a learned potential and then loosely by DFT, which in a few left the potential's cell as it was.", "In our tests the cohesive energies of 22 transition metals missed by 0.4 eV per atom on average, and a compound carries its elements' errors in proportion.", "A label such as Cu1 counts that element's sites, in the structure's order.", "The formation energy is relative to fcc Cu, O₂ molecules and F₂ molecules.", "r²SCAN can choose the wrong magnetic order, or give one to a crystal that really has none."], "caution": "Some of these results are doubtful; see the notes after them.", "values": {"formation_energy_eV_per_atom": -1.685, "energy_above_hull_meV_per_atom": 40, "cohesive_energy_eV_per_atom": 3.68, "band_gap_eV": 0.4, "density_g_per_cm3": 5.02, "volume_Å3_per_atom": 11.15, "magnetic_order": "ferrimagnetic", "kind_of_order_is_decided_in_this_method": false, "net_moment_μB_per_formula_unit": 1.0, "dimensions_of_bonding": 3, "is_polar": true, "nearest_neighbours_Å": {"Cu–O": 1.82, "Cu–F": 1.9}, "neighbours": {"Cu1, Cu2, Cu5 and Cu6": "6 F (4 at 1.90 to 1.91 and 2 at 2.24 to 2.31 Å) [CuF₆ octahedron, uneven bonds, angles 79 to 101°]", "Cu3": "4 F at 1.92 to 2.21 Å and 2 O at 1.93 and 1.98 Å [CuF₄O₂ octahedron, uneven bonds, angles 74 to 111°]", "Cu4": "1 O at 1.82 Å and 5 F (3 at 1.90 to 1.92 and 2 at 2.30 to 2.32 Å) [CuOF₅ octahedron, uneven bonds, angles 80 to 100°]", "O": "3 Cu (1 at 1.82, 1 at 1.93 and 1 at 1.98 Å)", "F1, F2, F3, F5, F7, F8, F9, F10 and F11": "3 Cu (2 at 1.90 to 1.93 and 1 at 2.26 to 2.32 Å, the nearest two 133 to 135° apart)", "F4": "3 Cu (1 at 1.90, 1 at 1.91 and 1 at 2.24 Å, the nearest two 135° apart)", "F6": "3 Cu (1 at 1.90, 1 at 2.05 and 1 at 2.21 Å)"}, "shortest_distances_of_other_pairs_Å": {"Cu–Cu": 3.22}, "lowest_mixture_of_other_formulas": [{"formula": "CuF2", "space_group": "P2_1/c", "share_of_atoms": 0.833, "formation_energy_eV_per_atom": -1.833, "structure_is_from": "the Materials Project"}, {"formula": "Cu2OF2", "space_group": "C2/c", "share_of_atoms": 0.139, "formation_energy_eV_per_atom": -1.414, "structure_is_from": "our own calculations"}, {"formula": "O2", "space_group": "C2/m", "share_of_atoms": 0.028, "formation_energy_eV_per_atom": -0.028, "structure_is_from": "the Materials Project"}], "energy_above_that_mixture_meV_per_atom": 40}, "structure": {"cell": {"a": 3.218, "b": 6.539, "c": 10.141, "alpha": 71.06, "beta": 84.96, "gamma": 84.87}, "sites": [["Cu", "1a", 0, 0, 0], ["Cu", "1a", 0.02, 0.3378, 0.329], ["Cu", "1a", 0.0201, 0.6614, 0.6825], ["Cu", "1a", 0.4889, 0.5051, 0.9881], ["Cu", "1a", 0.5131, 0.1687, 0.6657], ["Cu", "1a", 0.5297, 0.8339, 0.3385], ["O", "1a", 0.5074, 0.6123, 0.7985], ["F", "1a", 0.0341, 0.7054, 0.0031], ["F", "1a", 0.0576, 0.3751, 0.6683], ["F", "1a", 0.0697, 0.039, 0.3405], ["F", "1a", 0.4604, 0.0615, 0.864], ["F", "1a", 0.4696, 0.3986, 0.1882], ["F", "1a", 0.5162, 0.7308, 0.5372], ["F", "1a", 0.5484, 0.9385, 0.1396], ["F", "1a", 0.5635, 0.2774, 0.4672], ["F", "1a", 0.9469, 0.2978, 0.9908], ["F", "1a", 0.9736, 0.9658, 0.6632], ["F", "1a", 0.9863, 0.6307, 0.3294]], "relaxed_in": "r²SCAN", "before_relaxation": {"source": "a calculated one from the Materials Project", "space_group": "P1", "cell": {"a": 3.204, "b": 6.517, "c": 10.121, "alpha": 71.31, "beta": 85.07, "gamma": 85.59}, "sites": [["Cu", "1a", 0, 0, 0], ["Cu", "1a", 0.0078, 0.3406, 0.3277], ["Cu", "1a", 0.0234, 0.6623, 0.6823], ["Cu", "1a", 0.4889, 0.5047, 0.9875], ["Cu", "1a", 0.5073, 0.1696, 0.6642], ["Cu", "1a", 0.5216, 0.8367, 0.3376], ["O", "1a", 0.5112, 0.6421, 0.798], ["F", "1a", 0.0128, 0.7028, 0.0098], ["F", "1a", 0.0325, 0.3712, 0.6766], ["F", "1a", 0.0496, 0.0377, 0.3443], ["F", "1a", 0.4723, 0.0576, 0.8627], ["F", "1a", 0.4726, 0.3931, 0.1896], ["F", "1a", 0.5102, 0.723, 0.5372], ["F", "1a", 0.5315, 0.9486, 0.1379], ["F", "1a", 0.5404, 0.2874, 0.466], ["F", "1a", 0.9679, 0.3008, 0.9863], ["F", "1a", 0.9863, 0.9771, 0.6545], ["F", "1a", 0.9875, 0.6373, 0.3248]]}}, "notes_on_the_results": {"notes": ["DFT reaches this structure both by itself and after a learned potential has taken the relaxation's first steps. No distortion of lower symmetry was looked for, except any that an order of spins or orbitals brings, so the crystal may be unstable against one.", "Through their 6 F, Cu1, Cu2, Cu5 and Cu6 each share edges with 2 Cu, and corners with 8 Cu (Cu–F–Cu 124 to 135°). Through its 2 O and 4 F, Cu3 shares edges with 2 Cu, and corners with 8 Cu (Cu–O/F–Cu 124 to 134°). Through its 1 O and 5 F, Cu4 shares edges with 2 Cu, and corners with 8 Cu (Cu–O/F–Cu 124 to 135°).", "The magnetic order is undecided, since the lowest states are too close to rank with confidence.", "Whether the band gap is direct is left open, since the calculated cell is nearly 3 copies of a smaller one, whose bands it folds together.", "Without a U, the gap in r²SCAN of a compound with moments on an open d shell can be several times too narrow."]}, "run_times": {"relaxation_and_ground_state": ["The learned potential PET-MAD, first guess at the structure, which DFT may not use (18 atoms): 14 s on 4 vCPUs (AMD EPYC).", "r²SCAN single point, 74 runs: from 11 s (18 atoms, 108 k-points, light settings) to 81 s (36 atoms, 108 k-points, spin-polarised) on 16 vCPUs (AMD EPYC), summing to 38 min.", "r²SCAN relaxation, 9 runs (spin-polarised): from 32 s (18 atoms, 96 k-points, 4 steps) to 2.0 min (18 atoms, 210 k-points, 10 steps) on 16 vCPUs (AMD EPYC), summing to 11 min.", "r²SCAN single point with band energies, 2 runs (18 atoms, 216 k-points, spin-polarised): 45 s (bands at 45 k-points) and 96 s (bands at 348 k-points) on 16 vCPUs (AMD EPYC).", "Together these used 14 vCPU-hours."]}}